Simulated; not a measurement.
{"formula": "Hf5NbRu6", "space_group": "Immm", "property": "electric field gradients and quadrupole couplings", "method": {"name": "r²SCAN", "program": "dft", "known_error": "In our tests on 74 crystals, 83 quadrupole couplings of various elements lay typically 10% from the measured ones, and within 25% four times in five, though small ones can be far off."}, "notes": ["The gradients are for atoms at rest. Vzz is the tensor's principal value of largest size. A coupling is the size of eQVzz/h, for the isotope's tabulated quadrupole moment Q (Stone, IAEA, INDC(NDS)-0833, 2021). A site's number counts its element's sites in the structure's order.", "Spin–orbit coupling is left out, which can move the gradients at and beside Hf. In our tests it moved some heavy elements' by next to nothing, and Bi's in Bi₂Se₃ by over half."], "caution": "Some of these results are doubtful; see the notes after them.", "values": {"sites": {"Hf1": {"Vzz_1e21_V_per_m2": 1.23, "asymmetry": 0.65, "isotope": "177Hf", "quadrupole_coupling_size_MHz": 100, "highest_NQR_line_MHz": 20.5}, "Hf2": {"Vzz_1e21_V_per_m2": -0.77, "asymmetry": 0.85, "isotope": "177Hf", "quadrupole_coupling_size_MHz": 62.9, "highest_NQR_line_MHz": 12.4}, "Hf3": {"Vzz_1e21_V_per_m2": -0.53, "asymmetry": 0.14, "isotope": "177Hf", "quadrupole_coupling_size_MHz": 43.2, "highest_NQR_line_MHz": 9.24}, "Nb": {"Vzz_1e21_V_per_m2": 0.36, "asymmetry": 0.46, "Vzz_axis": "along a", "isotope": "93Nb", "quadrupole_coupling_size_MHz": 2.82, "highest_NQR_line_MHz": 0.462}, "Ru1": {"Vzz_1e21_V_per_m2": -0.78, "asymmetry": 0.88, "isotope": "101Ru", "quadrupole_coupling_size_MHz": 8.68, "highest_NQR_line_MHz": 2.34}, "Ru2": {"Vzz_1e21_V_per_m2": -0.47, "asymmetry": 0.19, "isotope": "101Ru", "quadrupole_coupling_size_MHz": 5.23, "highest_NQR_line_MHz": 1.56}}}, "structure": {"cell": {"a": 4.549, "b": 6.436, "c": 13.639}, "sites": [["Hf", "2a", 0, 0, 0], ["Hf", "4i", 0, 0, 0.3343], ["Hf", "4j", 0.5, 0, 0.167], ["Nb", "2d", 0.5, 0, 0.5], ["Ru", "4h", 0, 0.2475, 0.5], ["Ru", "8l", 0, 0.2514, 0.1653]], "relaxed_in": "r²SCAN", "starting_structure": "a guess, made by putting other elements into another crystal's structure, and relaxing or resizing it with learned potentials"}, "ground_state": {"method": "r²SCAN", "program": "dft", "energy_above_hull_meV_per_atom": 18, "magnetic_order": "none"}, "notes_on_the_results": {"notes": ["By Löwdin's projections, Nb's d orbitals hold 4.08 electrons, and dxy + dx²−y² − (dxz + dyz)/2 − dz² is 0.00, with z along the axis of Vzz. These counts move charge from anions to cations, so they compare only between sites with like neighbours, and to about 0.03 electron. A positive imbalance makes Vzz more positive, but uneven p orbitals, which aren't counted, often outweigh it.", "At Hf1, Hf2, Hf3, Ru1 and Ru2, a coarser mesh of k-points may change the gradient by up to a quarter, or by 0.04 × 10²¹ V/m² where it is small.", "Where the asymmetry is near 1, Vzz's sign and axis say little."]}, "run_times": {"this_property": ["r²SCAN single point with electric field gradients, 2 runs (12 atoms): 15 s (480 k-points) and 19 s (960 k-points) on 16 vCPUs (AMD EPYC).", "r²SCAN single point (12 atoms, 480 k-points): 16 s on 16 vCPUs (AMD EPYC).", "Together these used 13 vCPU-minutes."]}}